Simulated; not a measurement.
{"formula": "TiFe", "space_group": "Pm-3m", "property": "sound speeds, the Debye temperature, and rough estimates of the thermal conductivity", "method": {"name": "Christoffel's equation for sound, starting from the crystal as relaxed in r²SCAN+D3", "program": "dft", "run_in": "r²SCAN+D3", "by_quantity": ["Debye temperature, longitudinal speed of sound, transverse speed of sound: r²SCAN+D3, from the elastic constants"], "in_general": "The elastic constants, from strained cells in the ground state's own method, give the speeds and the Debye temperature. Cahill's model gives the conductivity of a glass, and Slack's formula a rough one for the crystal, with no scattering calculated and the anharmonicity guessed from Poisson's ratio. In our test on 51 measured crystals, with r²SCAN's elastic constants, Slack's was typically off by a factor of 2.6, either way. The ground state's own program gives the stresses. Our own scripts fit the elastic constants to them, and apply the published formulas."}, "structure": {"cell": {"a": 2.923}, "sites": [["Ti", "1a", 0, 0, 0], ["Fe", "1b", 0.5, 0.5, 0.5]], "relaxed_in": "r²SCAN+D3", "starting_structure": "a measured one from the Crystallography Open Database"}, "values": {"longitudinal_sound_speed_of_a_polycrystal_in_km/s": 7.37, "shear_sound_speed_of_a_polycrystal_in_km/s": 4.19, "Debye_mean_of_the_sound_speeds_in_km/s": 4.62, "highest_sound_speed_in_any_direction_in_km/s": 7.98, "lowest_sound_speed_in_any_direction_in_km/s": 3.74, "acoustic_impedance_of_a_polycrystal_in_MRayl": 50.8, "Debye_temperature_from_the_elastic_constants_in_K": 593, "least_lattice_thermal_conductivity_at_300_K_by_Cahill's_model_in_W/(m_K)": 1.29, "lattice_thermal_conductivity_at_300_K_by_Slack's_formula_in_W/(m_K)": null}, "notes_on_the_results": {"notes": ["Sound, from the elastic constants by the DFT code's r²SCAN+D3: in a polycrystal 7.37 km/s lengthwise and 4.19 in shear, from a bulk modulus of 213 GPa, a shear modulus of 121 GPa and a density of 6.90 g/cm³. Its acoustic impedance is 50.8 MRayl.", "The three waves' speeds in km/s are 7.98, 3.74 and 3.74 along a. Over all directions they range from 3.74 to 7.98.", "Debye temperature: 593 K, from a mean speed of 4.62 km/s, which is over the single crystal's directions and weights the slowest waves most.", "Cahill's model gives 1.29 W/(m K) at 300 K for the conductivity that its lattice would have as a glass, which is roughly the least that it could have.", "In r²SCAN+D3 it is a metal, whose electrons carry and scatter heat, so Slack's estimate is left out."]}, "run_times": {"this_calculation": ["r²SCAN+D3 relaxation in a fixed cell for the elastic constants, 2 runs (2 atoms, 28×28×28 k-mesh, 1 step): 11 to 22 s each on 16 vCPUs."]}}